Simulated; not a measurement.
{"formula": "Ti2MnPtC", "space_group": "P4/mmm", "property": "Bader charges", "method": {"name": "r²SCAN, with Bader's analysis of the density", "program": "our DFT code", "known_error": "In our tests on over 100 crystals, our DFT code's and VASP's mean charges of an element differed by 0.01 e in the median, and by about 0.3 e at most, in perchlorates, where our DFT code's match a calculation with all the electrons."}, "notes": ["A Bader charge is not an oxidation state: in a salt it's usually smaller, and in an alloy it also counts how the atoms share the space.", "Our own script averages the atoms' charges, and gives any maximum of the density on a bond between two like atoms of a non-metal or metalloid to those atoms.", "Electrons between the atoms, as in an electride, count as an atom's unless the density has a maximum there.", "The values leave out spin–orbit coupling.", "The remaining notes are on the crystal's structure and ground state.", "r²SCAN can give a metal moments that are too large, or that the real one lacks, and can choose the wrong order."], "values": {"mean_charges_e": {"Ti": 1.6, "Mn": 0.79, "Pt": -2.03, "C": -1.96}, "mean_basin_volumes_Å3": {"Ti": 9.3, "Mn": 11.1, "Pt": 26.2, "C": 11.4}}, "structure": {"cell": {"a": 4.167, "c": 3.882}, "sites": [["Ti", "2e", 0, 0.5, 0.5], ["Mn", "1a", 0, 0, 0], ["Pt", "1c", 0.5, 0.5, 0], ["C", "1b", 0, 0, 0.5]], "relaxed_in": "r²SCAN", "starting_structure": "a calculated one from the Alexandria database"}, "ground_state": {"method": "r²SCAN", "program": "our DFT code", "energy_above_hull_meV_per_atom": 132, "magnetic_order": "antiferromagnetic"}, "run_times": {"this_property": ["Our DFT code, r²SCAN single point with Bader charges (10 atoms, 648 k-points, spin-polarised): 78 s on 4 vCPUs (Intel Xeon)."]}}